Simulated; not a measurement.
{"material": "amorphous Al₀.₈Hf₀.₂O₁.₆ on GaN", "family": "amorphous insulators on GaN and silicon carbide", "design": {"channel": "GaN", "host": "Al", "guest": "Hf", "share": 0.2, "nitrogen": 0}, "what": "one periodic stack of amorphous Al₀.₈Hf₀.₂O₁.₆ and GaN(0001), with two interfaces", "formula": "Al36Ga120Hf9H18N120O81", "method": "Quenched from the melt with the learned potential PET-MAD, and partly relaxed in r²SCAN with the channel's inner planes held. The barriers use this stack's line-up, HSE06 edges for the channel, and dielectric-dependent PBE0 edges for the vibrating glass. The channel is two mirrored halves, whose backs are capped with hydrogen and face each other across a gap.", "check_against_measurements": {"summary": "Barriers for holes were compared with 18 photoemission values from three groups, mostly of simple oxides on GaN. A change of insulator within one group's values was 0.63 eV off, against 1.03 eV for predicting no change, but among the metal oxides alone it was hardly better than predicting no change. Barriers for electrons failed the same check (1.6 eV off, no better than no change), and oxynitrides, the interface's own dipole and the other properties are unchecked.", "properties": {"barrier for holes": {"bar": "missed, with an error in a change of 0.63 eV, where 0.5 was allowed and predicting no change gives 1.03", "least_change_taken_as_resolved": "0.65 eV"}}, "failed": {"barrier for electrons": "an error in a change of 1.63 eV, against a bar of 0.50 and 1.60 for predicting no change"}}, "known_limit": "Against 12 measured cases on GaN and SiC, ten of this method's conduction edges were within about 0.8 eV, as often high as low. MgO's was about 3 eV too low, and that of an oxide of Al and Ti 1.5 eV too high. So a change in the barrier for electrons between insulators was no better than predicting none.", "caveats": ["By our own rule, a cell is partly crystallised if its cations' strongest Bragg peak is over half a perfect crystal's. Glassy ones have 0.15 to 0.4 of it, and some lie between.", "The hybrid's gaps of these glasses can miss those of real films by about 2 eV either way. Silica's is 9.9 eV against a measured 8.9 (Afanas'ev and Stesmans, 2000), and MgO's barriers on GaN are 2.3 eV for holes and 0.1 for electrons, against a measured 1.2 and 2.8 (Supardan and colleagues, 2019)."], "against_photoemission": "This very pair wasn't compared. In the check's Al₂O₃ on GaN, the insulator's conduction edge over the channel's valence edge is 0.13 eV above the median of 3 series of measurements (whose values span 0.8 eV), and the barrier for holes is within 0.1 eV of the median of 2 series of measurements (whose values span 0.8 eV). This design may miss by another amount.", "quench_ps": 13.8, "partly_crystallised": false, "strongest_bragg_peak_of_the_cations": 0.232, "barriers_ev": {"electrons": 2.919, "holes": 1.005}, "r2scan_gap_at_one_k_point_ev": 2.116, "largest_force_left_ev_angstrom": 0.135, "structure_from_learned_potential": {"lattice_angstrom": [[9.567, 5.524, 0.0], [-9.567, 5.524, 0.0], [0.0, 0.0, 45.841]], "sites_fractional": [["Ga", 0.0067, 0.5003, 0.6094], ["Ga", 0.1645, 0.832, 0.6108], ["Ga", 0.9976, 0.9895, 0.6142], ["Ga", 0.1681, 0.3277, 0.612], ["Ga", 0.3378, 0.6694, 0.6098], ["Ga", 0.327, 0.1556, 0.6121], ["Ga", 0.4925, 0.4872, 0.6127], ["Ga", 0.6679, 0.8269, 0.6115], ["Ga", 0.506, 0.9995, 0.6113], ["Ga", 0.6654, 0.3302, 0.6131], ["Ga", 0.8274, 0.6557, 0.6107], ["Ga", 0.8377, 0.1692, 0.6102], ["N", 0.1706, 0.6688, 0.5967], ["N", 0.3367, 0.9949, 0.5982], ["N", 0.1611, 0.1593, 0.598], ["N", 0.3317, 0.498, 0.5987], ["N", 0.5061, 0.834, 0.5972], ["N", 0.4975, 0.3235, 0.598], ["N", 0.6591, 0.6575, 0.5976], ["N", 0.8341, 0.9978, 0.5994], ["N", 0.6692, 0.1672, 0.5978], ["N", 0.8346, 0.4919, 0.5982], ["N", 0.9954, 0.8251, 0.5973], ["N", 0.0058, 0.3325, 0.597], ["Ga", 0.1673, 0.6675, 0.5546], ["Ga", 0.334, 0.9997, 0.5554], ["Ga", 0.1655, 0.1654, 0.5556], ["Ga", 0.3332, 0.4993, 0.5555], ["Ga", 0.5013, 0.8339, 0.5549], ["Ga", 0.4999, 0.3319, 0.5556], ["Ga", 0.6651, 0.6652, 0.5553], ["Ga", 0.8341, 0.9995, 0.5559], ["Ga", 0.6668, 0.1674, 0.5552], ["Ga", 0.833, 0.4985, 0.5553], ["Ga", 0.9994, 0.8327, 0.5551], ["Ga", 0.0013, 0.3333, 0.5548], ["N", 0.0, 0.5, 0.5414], ["N", 0.1667, 0.8333, 0.5414], ["N", 0.0, 0.0, 0.5414], ["N", 0.1667, 0.3333, 0.5414], ["N", 0.3333, 0.6667, 0.5414], ["N", 0.3333, 0.1667, 0.5414], ["N", 0.5, 0.5, 0.5414], ["N", 0.6667, 0.8333, 0.5414], ["N", 0.5, 0.0, 0.5414], ["N", 0.6667, 0.3333, 0.5414], ["N", 0.8333, 0.6667, 0.5414], ["N", 0.8333, 0.1667, 0.5414], ["Ga", 0.0, 0.5, 0.4988], ["Ga", 0.1667, 0.8333, 0.4988], ["Ga", 0.0, 0.0, 0.4988], ["Ga", 0.1667, 0.3333, 0.4988], ["Ga", 0.3333, 0.6667, 0.4988], ["Ga", 0.3333, 0.1667, 0.4988], ["Ga", 0.5, 0.5, 0.4988], ["Ga", 0.6667, 0.8333, 0.4988], ["Ga", 0.5, 0.0, 0.4988], ["Ga", 0.6667, 0.3333, 0.4988], ["Ga", 0.8333, 0.6667, 0.4988], ["Ga", 0.8333, 0.1667, 0.4988], ["N", 0.1667, 0.6667, 0.4848], ["N", 0.3333, 1.0, 0.4848], ["N", 0.1667, 0.1667, 0.4848], ["N", 0.3333, 0.5, 0.4848], ["N", 0.5, 0.8333, 0.4848], ["N", 0.5, 0.3333, 0.4848], ["N", 0.6667, 0.6667, 0.4848], ["N", 0.8333, 1.0, 0.4848], ["N", 0.6667, 0.1667, 0.4848], ["N", 0.8333, 0.5, 0.4848], ["N", 0.0, 0.8333, 0.4848], ["N", 1.0, 0.3333, 0.4848], ["Ga", 0.1667, 0.6667, 0.4421], ["Ga", 0.3333, 1.0, 0.4421], ["Ga", 0.1667, 0.1667, 0.4421], ["Ga", 0.3333, 0.5, 0.4421], ["Ga", 0.5, 0.8333, 0.4421], ["Ga", 0.5, 0.3333, 0.4421], ["Ga", 0.6667, 0.6667, 0.4421], ["Ga", 0.8333, 1.0, 0.4421], ["Ga", 0.6667, 0.1667, 0.4421], ["Ga", 0.8333, 0.5, 0.4421], ["Ga", 0.0, 0.8333, 0.4421], ["Ga", 1.0, 0.3333, 0.4421], ["N", 0.0, 0.5, 0.4281], ["N", 0.1667, 0.8333, 0.4281], ["N", 0.0, 0.0, 0.4281], ["N", 0.1667, 0.3333, 0.4281], ["N", 0.3333, 0.6667, 0.4281], ["N", 0.3333, 0.1667, 0.4281], ["N", 0.5, 0.5, 0.4281], ["N", 0.6667, 0.8333, 0.4281], ["N", 0.5, 0.0, 0.4281], ["N", 0.6667, 0.3333, 0.4281], ["N", 0.8333, 0.6667, 0.4281], ["N", 0.8333, 0.1667, 0.4281], ["Ga", 0.0, 0.5, 0.3854], ["Ga", 0.1667, 0.8333, 0.3854], ["Ga", 0.0, 0.0, 0.3854], ["Ga", 0.1667, 0.3333, 0.3854], ["Ga", 0.3333, 0.6667, 0.3854], ["Ga", 0.3333, 0.1667, 0.3854], ["Ga", 0.5, 0.5, 0.3854], ["Ga", 0.6667, 0.8333, 0.3854], ["Ga", 0.5, 0.0, 0.3854], ["Ga", 0.6667, 0.3333, 0.3854], ["Ga", 0.8333, 0.6667, 0.3854], ["Ga", 0.8333, 0.1667, 0.3854], ["N", 0.1667, 0.6667, 0.3715], ["N", 0.3333, 1.0, 0.3715], ["N", 0.1667, 0.1667, 0.3715], ["N", 0.3333, 0.5, 0.3715], ["N", 0.5, 0.8333, 0.3715], ["N", 0.5, 0.3333, 0.3715], ["N", 0.6667, 0.6667, 0.3715], ["N", 0.8333, 1.0, 0.3715], ["N", 0.6667, 0.1667, 0.3715], ["N", 0.8333, 0.5, 0.3715], ["N", 0.0, 0.8333, 0.3715], ["N", 1.0, 0.3333, 0.3715], ["H", 0.3333, 1.0, 0.3492], ["H", 0.1667, 0.1667, 0.3492], ["H", 0.3333, 0.5, 0.3492], ["H", 0.5, 0.8333, 0.3492], ["H", 0.6667, 0.6667, 0.3492], ["H", 0.6667, 0.1667, 0.3492], ["H", 0.8333, 0.5, 0.3492], ["H", 0.0, 0.8333, 0.3492], ["H", 1.0, 0.3333, 0.3492], ["Ga", 0.0053, 0.5003, 0.9986], ["Ga", 0.1673, 0.8319, 0.0037], ["Ga", 0.0019, 0.0003, 0.9987], ["Ga", 0.1716, 0.3348, 0.0009], ["Ga", 0.3384, 0.669, 0.0013], ["Ga", 0.3334, 0.168, 0.9992], ["Ga", 0.5072, 0.5023, 0.0012], ["Ga", 0.6729, 0.839, 0.9988], ["Ga", 0.5023, 0.0001, 0.9998], ["Ga", 0.6717, 0.3389, 0.9997], ["Ga", 0.8386, 0.6709, 0.0024], ["Ga", 0.8403, 0.1702, 0.9983], ["N", 0.171, 0.666, 0.0144], ["N", 0.3381, 0.0034, 0.014], ["N", 0.1662, 0.1646, 0.0135], ["N", 0.3381, 0.5017, 0.0145], ["N", 0.5057, 0.8371, 0.014], ["N", 0.4998, 0.3319, 0.0139], ["N", 0.6699, 0.6721, 0.0143], ["N", 0.8386, 0.0023, 0.0132], ["N", 0.6704, 0.1684, 0.0119], ["N", 0.8408, 0.5038, 0.0144], ["N", 0.0033, 0.8391, 0.0152], ["N", 0.0046, 0.3337, 0.0141], ["Ga", 0.1667, 0.6653, 0.0569], ["Ga", 0.3349, 0.0014, 0.0567], ["Ga", 0.1663, 0.1659, 0.0565], ["Ga", 0.3338, 0.5, 0.0569], ["Ga", 0.5012, 0.8341, 0.0566], ["Ga", 0.4998, 0.3327, 0.0565], ["Ga", 0.6668, 0.6679, 0.0569], ["Ga", 0.8343, 0.0004, 0.0561], ["Ga", 0.6676, 0.167, 0.0558], ["Ga", 0.8349, 0.5003, 0.0567], ["Ga", 0.0001, 0.8348, 0.0574], ["Ga", 0.0004, 0.3334, 0.0564], ["N", 0.0, 0.5, 0.0706], ["N", 0.1667, 0.8333, 0.0706], ["N", 0.0, 0.0, 0.0706], ["N", 0.1667, 0.3333, 0.0706], ["N", 0.3333, 0.6667, 0.0706], ["N", 0.3333, 0.1667, 0.0706], ["N", 0.5, 0.5, 0.0706], ["N", 0.6667, 0.8333, 0.0706], ["N", 0.5, 0.0, 0.0706], ["N", 0.6667, 0.3333, 0.0706], ["N", 0.8333, 0.6667, 0.0706], ["N", 0.8333, 0.1667, 0.0706], ["Ga", 0.0, 0.5, 0.1133], ["Ga", 0.1667, 0.8333, 0.1133], ["Ga", 0.0, 0.0, 0.1133], ["Ga", 0.1667, 0.3333, 0.1133], ["Ga", 0.3333, 0.6667, 0.1133], ["Ga", 0.3333, 0.1667, 0.1133], ["Ga", 0.5, 0.5, 0.1133], ["Ga", 0.6667, 0.8333, 0.1133], ["Ga", 0.5, 0.0, 0.1133], ["Ga", 0.6667, 0.3333, 0.1133], ["Ga", 0.8333, 0.6667, 0.1133], ["Ga", 0.8333, 0.1667, 0.1133], ["N", 0.1667, 0.6667, 0.1273], ["N", 0.3333, 1.0, 0.1273], ["N", 0.1667, 0.1667, 0.1273], ["N", 0.3333, 0.5, 0.1273], ["N", 0.5, 0.8333, 0.1273], ["N", 0.5, 0.3333, 0.1273], ["N", 0.6667, 0.6667, 0.1273], ["N", 0.8333, 1.0, 0.1273], ["N", 0.6667, 0.1667, 0.1273], ["N", 0.8333, 0.5, 0.1273], ["N", 0.0, 0.8333, 0.1273], ["N", 1.0, 0.3333, 0.1273], ["Ga", 0.1667, 0.6667, 0.17], ["Ga", 0.3333, 1.0, 0.17], ["Ga", 0.1667, 0.1667, 0.17], ["Ga", 0.3333, 0.5, 0.17], ["Ga", 0.5, 0.8333, 0.17], ["Ga", 0.5, 0.3333, 0.17], ["Ga", 0.6667, 0.6667, 0.17], ["Ga", 0.8333, 1.0, 0.17], ["Ga", 0.6667, 0.1667, 0.17], ["Ga", 0.8333, 0.5, 0.17], ["Ga", 0.0, 0.8333, 0.17], ["Ga", 1.0, 0.3333, 0.17], ["N", 0.0, 0.5, 0.1839], ["N", 0.1667, 0.8333, 0.1839], ["N", 0.0, 0.0, 0.1839], ["N", 0.1667, 0.3333, 0.1839], ["N", 0.3333, 0.6667, 0.1839], ["N", 0.3333, 0.1667, 0.1839], ["N", 0.5, 0.5, 0.1839], ["N", 0.6667, 0.8333, 0.1839], ["N", 0.5, 0.0, 0.1839], ["N", 0.6667, 0.3333, 0.1839], ["N", 0.8333, 0.6667, 0.1839], ["N", 0.8333, 0.1667, 0.1839], ["Ga", 0.0, 0.5, 0.2266], ["Ga", 0.1667, 0.8333, 0.2266], ["Ga", 0.0, 0.0, 0.2266], ["Ga", 0.1667, 0.3333, 0.2266], ["Ga", 0.3333, 0.6667, 0.2266], ["Ga", 0.3333, 0.1667, 0.2266], ["Ga", 0.5, 0.5, 0.2266], ["Ga", 0.6667, 0.8333, 0.2266], ["Ga", 0.5, 0.0, 0.2266], ["Ga", 0.6667, 0.3333, 0.2266], ["Ga", 0.8333, 0.6667, 0.2266], ["Ga", 0.8333, 0.1667, 0.2266], ["N", 0.1667, 0.6667, 0.2406], ["N", 0.3333, 1.0, 0.2406], ["N", 0.1667, 0.1667, 0.2406], ["N", 0.3333, 0.5, 0.2406], ["N", 0.5, 0.8333, 0.2406], ["N", 0.5, 0.3333, 0.2406], ["N", 0.6667, 0.6667, 0.2406], ["N", 0.8333, 1.0, 0.2406], ["N", 0.6667, 0.1667, 0.2406], ["N", 0.8333, 0.5, 0.2406], ["N", 0.0, 0.8333, 0.2406], ["N", 1.0, 0.3333, 0.2406], ["H", 0.3333, 1.0, 0.2628], ["H", 0.1667, 0.1667, 0.2628], ["H", 0.3333, 0.5, 0.2628], ["H", 0.5, 0.8333, 0.2628], ["H", 0.6667, 0.6667, 0.2628], ["H", 0.6667, 0.1667, 0.2628], ["H", 0.8333, 0.5, 0.2628], ["H", 0.0, 0.8333, 0.2628], ["H", 1.0, 0.3333, 0.2628], ["Al", 0.1862, 0.6842, 0.6634], ["O", 0.4669, 0.1437, 0.8847], ["O", 0.7806, 0.9873, 0.9013], ["O", 0.654, 0.1829, 0.7881], ["Al", 0.5215, 0.8421, 0.6659], ["O", 0.0113, 0.3942, 0.701], ["O", 0.9786, 0.7965, 0.6966], ["O", 0.6795, 0.8883, 0.9585], ["O", 0.5057, 0.7912, 0.9076], ["O", 0.8705, 0.1718, 0.959], ["Hf", 0.9588, 0.3547, 0.9274], ["Al", 0.1293, 0.9446, 0.6759], ["O", 0.6804, 0.4673, 0.8959], ["O", 0.7573, 0.8661, 0.8537], ["Al", 0.3143, 0.9801, 0.9478], ["O", 0.3535, 0.4205, 0.7868], ["Al", 0.1424, 0.5339, 0.7224], ["O", 0.1512, 0.3082, 0.654], ["Al", 0.0202, 0.35, 0.665], ["O", 0.0662, 0.5158, 0.6487], ["O", 0.5603, 0.0097, 0.6515], ["O", 0.3848, 0.1747, 0.8029], ["O", 0.2209, 0.3908, 0.8633], ["Al", 0.626, 0.7139, 0.8323], ["O", 0.2797, 0.6402, 0.8572], ["Al", 0.3199, 0.0146, 0.819], ["O", 0.6406, 0.3034, 0.6551], ["O", 0.6531, 0.9346, 0.7589], ["O", 0.5197, 0.7645, 0.8119], ["O", 0.3444, 0.4874, 0.9118], ["Al", 0.1805, 0.7283, 0.7725], ["O", 0.0225, 0.7407, 0.7606], ["Al", 0.7733, 0.5469, 0.8241], ["O", 0.7757, 0.0732, 0.8197], ["Hf", 0.6637, 0.2809, 0.8838], ["Al", 0.9147, 0.7851, 0.7325], ["O", 0.2078, 0.8874, 0.7935], ["O", 0.0639, 0.5537, 0.7534], ["O", 0.8005, 0.3515, 0.744], ["Al", 0.8424, 0.0251, 0.938], ["O", 0.2096, 0.9949, 0.8512], ["O", 0.1525, 0.8149, 0.6512], ["O", 0.7329, 0.1589, 0.702], ["Al", 0.6155, 0.534, 0.736], ["O", 0.5074, 0.8442, 0.7041], ["O", 0.2754, 0.961, 0.7023], ["Al", 0.8147, 0.0571, 0.8607], ["O", 0.0023, 0.0088, 0.9531], ["O", 0.2669, 0.498, 0.7348], ["O", 0.8444, 0.7068, 0.9631], ["Al", 0.5641, 0.4021, 0.673], ["O", 0.0447, 0.2225, 0.9177], ["Al", 0.0629, 0.8955, 0.7801], ["O", 0.4272, 0.9334, 0.8236], ["O", 0.2136, 0.6887, 0.7005], ["Al", 0.3813, 0.2845, 0.7767], ["O", 0.978, 0.8545, 0.893], ["Al", 0.3536, 0.8621, 0.717], ["Hf", 0.7979, 0.7565, 0.6747], ["Al", 0.3633, 0.5073, 0.9477], ["O", 0.7628, 0.2756, 0.9183], ["O", 0.355, 0.7214, 0.6498], ["O", 0.679, 0.3857, 0.9621], ["O", 0.2295, 0.9304, 0.9144], ["Al", 0.6197, 0.2486, 0.7549], ["O", 0.5217, 0.5206, 0.9603], ["Al", 0.1295, 0.2358, 0.8833], ["O", 0.9133, 0.6214, 0.9185], ["O", 0.6366, 0.5454, 0.697], ["O", 0.5478, 0.6475, 0.7466], ["O", 0.6529, 0.8078, 0.6531], ["Al", 0.8747, 0.2574, 0.7244], ["O", 0.162, 0.8384, 0.964], ["Al", 0.1159, 0.4712, 0.8568], ["O", 0.9769, 0.1898, 0.7367], ["Hf", 0.608, 0.9828, 0.7956], ["O", 0.4358, 0.4068, 0.6497], ["O", 0.3801, 0.6685, 0.9615], ["O", 0.7934, 0.608, 0.7436], ["Hf", 0.6961, 0.5372, 0.9384], ["O", 0.2506, 0.6513, 0.7977], ["O", 0.4584, 0.9586, 0.9583], ["Al", 0.5053, 0.8308, 0.9436], ["O", 0.6652, 0.6072, 0.8129], ["Al", 0.2703, 0.246, 0.6704], ["O", 0.9635, 0.9215, 0.6522], ["O", 0.7701, 0.82, 0.7151], ["Al", 0.8291, 0.6506, 0.8877], ["O", 0.5478, 0.3686, 0.7556], ["O", 0.0335, 0.4499, 0.8901], ["O", 0.8781, 0.6801, 0.8508], ["Al", 0.6543, 0.7975, 0.8915], ["O", 0.7628, 0.601, 0.648], ["O", 0.4839, 0.1101, 0.7361], ["Al", 0.8934, 0.5331, 0.7598], ["O", 0.8545, 0.2283, 0.6493], ["O", 0.418, 0.2734, 0.6941], ["Al", 0.3589, 0.7481, 0.8267], ["Al", 0.6886, 0.1756, 0.6677], ["O", 0.2244, 0.1663, 0.9018], ["O", 0.9741, 0.9061, 0.809], ["Al", 0.1688, 0.1802, 0.9391], ["Al", 0.6241, 0.8217, 0.7306], ["O", 0.7186, 0.3842, 0.8435], ["Hf", 0.8106, 0.2927, 0.821], ["O", 0.145, 0.1101, 0.6964], ["O", 0.2631, 0.1805, 0.7476], ["O", 0.7248, 0.7054, 0.9095], ["Hf", 0.0133, 0.8133, 0.9333], ["O", 0.3352, 0.7953, 0.7517], ["O", 0.9984, 0.1044, 0.8604], ["O", 0.2277, 0.3386, 0.9619], ["O", 0.0081, 0.3995, 0.8272], ["O", 0.5355, 0.6496, 0.8653], ["Al", 0.2875, 0.0583, 0.8865], ["Al", 0.3647, 0.5597, 0.8783], ["Hf", 0.9869, 0.9137, 0.8506], ["O", 0.8453, 0.4891, 0.7967], ["O", 0.7682, 0.193, 0.8624], ["O", 0.299, 0.1302, 0.9586], ["O", 0.2544, 0.102, 0.6493], ["Al", 0.0872, 0.1237, 0.7329], ["Al", 0.3522, 0.1323, 0.7197], ["O", 0.0112, 0.9541, 0.749], ["Hf", 0.3644, 0.5822, 0.7703], ["O", 0.0277, 0.4858, 0.9602]]}, "structure_after_r2scan": {"lattice_angstrom": [[9.567, 5.524, 0.0], [-9.567, 5.524, 0.0], [0.0, 0.0, 45.841]], "sites_fractional": [["Ga", 0.0058, 0.5028, 0.61], ["Ga", 0.1623, 0.8334, 0.6114], ["Ga", 0.9957, 0.9913, 0.6147], ["Ga", 0.1664, 0.3296, 0.6125], ["Ga", 0.3359, 0.6717, 0.6105], ["Ga", 0.3246, 0.1577, 0.6127], ["Ga", 0.4915, 0.4895, 0.6129], ["Ga", 0.6656, 0.8288, 0.6121], ["Ga", 0.5044, 0.0014, 0.6115], ["Ga", 0.6632, 0.3323, 0.6134], ["Ga", 0.8255, 0.6577, 0.6115], ["Ga", 0.8362, 0.1715, 0.6107], ["N", 0.1694, 0.6709, 0.5969], ["N", 0.3347, 0.9969, 0.5986], ["N", 0.1594, 0.1613, 0.5981], ["N", 0.3301, 0.5002, 0.599], ["N", 0.5041, 0.8357, 0.5974], ["N", 0.4956, 0.3251, 0.598], ["N", 0.6578, 0.6599, 0.5978], ["N", 0.8322, 0.9997, 0.5997], ["N", 0.6678, 0.1693, 0.5979], ["N", 0.8332, 0.494, 0.5985], ["N", 0.9936, 0.8268, 0.5976], ["N", 0.0046, 0.3349, 0.5972], ["Ga", 0.1673, 0.6678, 0.5548], ["Ga", 0.3338, 1.0, 0.5557], ["Ga", 0.1651, 0.1657, 0.5558], ["Ga", 0.333, 0.4998, 0.5558], ["Ga", 0.5011, 0.834, 0.5551], ["Ga", 0.4995, 0.332, 0.5557], ["Ga", 0.665, 0.6657, 0.5555], ["Ga", 0.8339, 0.9998, 0.5562], ["Ga", 0.6667, 0.1676, 0.5554], ["Ga", 0.8329, 0.4989, 0.5556], ["Ga", 0.9991, 0.8328, 0.5555], ["Ga", 0.0013, 0.3336, 0.555], ["N", 0.0, 0.5, 0.5414], ["N", 0.1667, 0.8333, 0.5414], ["N", 0.0, 0.0, 0.5414], ["N", 0.1667, 0.3333, 0.5414], ["N", 0.3333, 0.6667, 0.5414], ["N", 0.3333, 0.1667, 0.5414], ["N", 0.5, 0.5, 0.5414], ["N", 0.6667, 0.8333, 0.5414], ["N", 0.5, 0.0, 0.5414], ["N", 0.6667, 0.3333, 0.5414], ["N", 0.8333, 0.6667, 0.5414], ["N", 0.8333, 0.1667, 0.5414], ["Ga", 0.0, 0.5, 0.4988], ["Ga", 0.1667, 0.8333, 0.4988], ["Ga", 0.0, 0.0, 0.4988], ["Ga", 0.1667, 0.3333, 0.4988], ["Ga", 0.3333, 0.6667, 0.4988], ["Ga", 0.3333, 0.1667, 0.4988], ["Ga", 0.5, 0.5, 0.4988], ["Ga", 0.6667, 0.8333, 0.4988], ["Ga", 0.5, 0.0, 0.4988], ["Ga", 0.6667, 0.3333, 0.4988], ["Ga", 0.8333, 0.6667, 0.4988], ["Ga", 0.8333, 0.1667, 0.4988], ["N", 0.1667, 0.6667, 0.4848], ["N", 0.3333, 1.0, 0.4848], ["N", 0.1667, 0.1667, 0.4848], ["N", 0.3333, 0.5, 0.4848], ["N", 0.5, 0.8333, 0.4848], ["N", 0.5, 0.3333, 0.4848], ["N", 0.6667, 0.6667, 0.4848], ["N", 0.8333, 1.0, 0.4848], ["N", 0.6667, 0.1667, 0.4848], ["N", 0.8333, 0.5, 0.4848], ["N", 0.0, 0.8333, 0.4848], ["N", 1.0, 0.3333, 0.4848], ["Ga", 0.1667, 0.6667, 0.4421], ["Ga", 0.3333, 1.0, 0.4421], ["Ga", 0.1667, 0.1667, 0.4421], ["Ga", 0.3333, 0.5, 0.4421], ["Ga", 0.5, 0.8333, 0.4421], ["Ga", 0.5, 0.3333, 0.4421], ["Ga", 0.6667, 0.6667, 0.4421], ["Ga", 0.8333, 1.0, 0.4421], ["Ga", 0.6667, 0.1667, 0.4421], ["Ga", 0.8333, 0.5, 0.4421], ["Ga", 0.0, 0.8333, 0.4421], ["Ga", 1.0, 0.3333, 0.4421], ["N", 0.0, 0.5, 0.4281], ["N", 0.1667, 0.8333, 0.4281], ["N", 0.0, 0.0, 0.4281], ["N", 0.1667, 0.3333, 0.4281], ["N", 0.3333, 0.6667, 0.4281], ["N", 0.3333, 0.1667, 0.4281], ["N", 0.5, 0.5, 0.4281], ["N", 0.6667, 0.8333, 0.4281], ["N", 0.5, 0.0, 0.4281], ["N", 0.6667, 0.3333, 0.4281], ["N", 0.8333, 0.6667, 0.4281], ["N", 0.8333, 0.1667, 0.4281], ["Ga", 0.0, 0.5, 0.3854], ["Ga", 0.1667, 0.8333, 0.3854], ["Ga", 0.0, 0.0, 0.3854], ["Ga", 0.1667, 0.3333, 0.3854], ["Ga", 0.3333, 0.6667, 0.3854], ["Ga", 0.3333, 0.1667, 0.3854], ["Ga", 0.5, 0.5, 0.3854], ["Ga", 0.6667, 0.8333, 0.3854], ["Ga", 0.5, 0.0, 0.3854], ["Ga", 0.6667, 0.3333, 0.3854], ["Ga", 0.8333, 0.6667, 0.3854], ["Ga", 0.8333, 0.1667, 0.3854], ["N", 0.1667, 0.6667, 0.3715], ["N", 0.3333, 1.0, 0.3715], ["N", 0.1667, 0.1667, 0.3715], ["N", 0.3333, 0.5, 0.3715], ["N", 0.5, 0.8333, 0.3715], ["N", 0.5, 0.3333, 0.3715], ["N", 0.6667, 0.6667, 0.3715], ["N", 0.8333, 1.0, 0.3715], ["N", 0.6667, 0.1667, 0.3715], ["N", 0.8333, 0.5, 0.3715], ["N", 0.0, 0.8333, 0.3715], ["N", 1.0, 0.3333, 0.3715], ["H", 0.3333, 1.0, 0.3492], ["H", 0.1667, 0.1667, 0.3492], ["H", 0.3333, 0.5, 0.3492], ["H", 0.5, 0.8333, 0.3492], ["H", 0.6667, 0.6667, 0.3492], ["H", 0.6667, 0.1667, 0.3492], ["H", 0.8333, 0.5, 0.3492], ["H", 0.0, 0.8333, 0.3492], ["H", 1.0, 0.3333, 0.3492], ["Ga", 0.0026, 0.5002, 0.9987], ["Ga", 0.1646, 0.8315, 0.0035], ["Ga", 0.9992, 0.0003, 0.9984], ["Ga", 0.1685, 0.3344, 0.001], ["Ga", 0.3363, 0.6693, 0.0015], ["Ga", 0.3305, 0.1679, 0.9992], ["Ga", 0.5039, 0.5022, 0.0009], ["Ga", 0.6707, 0.8397, 0.9985], ["Ga", 0.4993, 0.0003, 0.9997], ["Ga", 0.669, 0.3396, 0.9999], ["Ga", 0.8361, 0.6707, 0.0021], ["Ga", 0.8369, 0.1699, 0.9987], ["N", 0.1689, 0.6663, 0.0145], ["N", 0.3353, 0.0032, 0.014], ["N", 0.1639, 0.1645, 0.0137], ["N", 0.3355, 0.5015, 0.0145], ["N", 0.5038, 0.8377, 0.014], ["N", 0.4967, 0.3321, 0.014], ["N", 0.6673, 0.6718, 0.0141], ["N", 0.8363, 0.0023, 0.0133], ["N", 0.6673, 0.1687, 0.0121], ["N", 0.8388, 0.5042, 0.0145], ["N", 0.0011, 0.839, 0.0151], ["N", 0.0021, 0.3337, 0.0142], ["Ga", 0.1664, 0.6654, 0.0568], ["Ga", 0.3345, 0.0014, 0.0566], ["Ga", 0.1659, 0.1658, 0.0563], ["Ga", 0.3336, 0.5, 0.0568], ["Ga", 0.5011, 0.8342, 0.0565], ["Ga", 0.4992, 0.3329, 0.0564], ["Ga", 0.6665, 0.6679, 0.0566], ["Ga", 0.8341, 0.0003, 0.056], ["Ga", 0.667, 0.167, 0.0557], ["Ga", 0.8347, 0.5005, 0.0566], ["Ga", 0.9997, 0.8348, 0.0572], ["Ga", 0.0002, 0.3334, 0.0564], ["N", 0.0, 0.5, 0.0706], ["N", 0.1667, 0.8333, 0.0706], ["N", 0.0, 0.0, 0.0706], ["N", 0.1667, 0.3333, 0.0706], ["N", 0.3333, 0.6667, 0.0706], ["N", 0.3333, 0.1667, 0.0706], ["N", 0.5, 0.5, 0.0706], ["N", 0.6667, 0.8333, 0.0706], ["N", 0.5, 0.0, 0.0706], ["N", 0.6667, 0.3333, 0.0706], ["N", 0.8333, 0.6667, 0.0706], ["N", 0.8333, 0.1667, 0.0706], ["Ga", 0.0, 0.5, 0.1133], ["Ga", 0.1667, 0.8333, 0.1133], ["Ga", 0.0, 0.0, 0.1133], ["Ga", 0.1667, 0.3333, 0.1133], ["Ga", 0.3333, 0.6667, 0.1133], ["Ga", 0.3333, 0.1667, 0.1133], ["Ga", 0.5, 0.5, 0.1133], ["Ga", 0.6667, 0.8333, 0.1133], ["Ga", 0.5, 0.0, 0.1133], ["Ga", 0.6667, 0.3333, 0.1133], ["Ga", 0.8333, 0.6667, 0.1133], ["Ga", 0.8333, 0.1667, 0.1133], ["N", 0.1667, 0.6667, 0.1273], ["N", 0.3333, 1.0, 0.1273], ["N", 0.1667, 0.1667, 0.1273], ["N", 0.3333, 0.5, 0.1273], ["N", 0.5, 0.8333, 0.1273], ["N", 0.5, 0.3333, 0.1273], ["N", 0.6667, 0.6667, 0.1273], ["N", 0.8333, 1.0, 0.1273], ["N", 0.6667, 0.1667, 0.1273], ["N", 0.8333, 0.5, 0.1273], ["N", 0.0, 0.8333, 0.1273], ["N", 1.0, 0.3333, 0.1273], ["Ga", 0.1667, 0.6667, 0.17], ["Ga", 0.3333, 1.0, 0.17], ["Ga", 0.1667, 0.1667, 0.17], ["Ga", 0.3333, 0.5, 0.17], ["Ga", 0.5, 0.8333, 0.17], ["Ga", 0.5, 0.3333, 0.17], ["Ga", 0.6667, 0.6667, 0.17], ["Ga", 0.8333, 1.0, 0.17], ["Ga", 0.6667, 0.1667, 0.17], ["Ga", 0.8333, 0.5, 0.17], ["Ga", 0.0, 0.8333, 0.17], ["Ga", 1.0, 0.3333, 0.17], ["N", 0.0, 0.5, 0.1839], ["N", 0.1667, 0.8333, 0.1839], ["N", 0.0, 0.0, 0.1839], ["N", 0.1667, 0.3333, 0.1839], ["N", 0.3333, 0.6667, 0.1839], ["N", 0.3333, 0.1667, 0.1839], ["N", 0.5, 0.5, 0.1839], ["N", 0.6667, 0.8333, 0.1839], ["N", 0.5, 0.0, 0.1839], ["N", 0.6667, 0.3333, 0.1839], ["N", 0.8333, 0.6667, 0.1839], ["N", 0.8333, 0.1667, 0.1839], ["Ga", 0.0, 0.5, 0.2266], ["Ga", 0.1667, 0.8333, 0.2266], ["Ga", 0.0, 0.0, 0.2266], ["Ga", 0.1667, 0.3333, 0.2266], ["Ga", 0.3333, 0.6667, 0.2266], ["Ga", 0.3333, 0.1667, 0.2266], ["Ga", 0.5, 0.5, 0.2266], ["Ga", 0.6667, 0.8333, 0.2266], ["Ga", 0.5, 0.0, 0.2266], ["Ga", 0.6667, 0.3333, 0.2266], ["Ga", 0.8333, 0.6667, 0.2266], ["Ga", 0.8333, 0.1667, 0.2266], ["N", 0.1667, 0.6667, 0.2406], ["N", 0.3333, 1.0, 0.2406], ["N", 0.1667, 0.1667, 0.2406], ["N", 0.3333, 0.5, 0.2406], ["N", 0.5, 0.8333, 0.2406], ["N", 0.5, 0.3333, 0.2406], ["N", 0.6667, 0.6667, 0.2406], ["N", 0.8333, 1.0, 0.2406], ["N", 0.6667, 0.1667, 0.2406], ["N", 0.8333, 0.5, 0.2406], ["N", 0.0, 0.8333, 0.2406], ["N", 1.0, 0.3333, 0.2406], ["H", 0.3333, 1.0, 0.2628], ["H", 0.1667, 0.1667, 0.2628], ["H", 0.3333, 0.5, 0.2628], ["H", 0.5, 0.8333, 0.2628], ["H", 0.6667, 0.6667, 0.2628], ["H", 0.6667, 0.1667, 0.2628], ["H", 0.8333, 0.5, 0.2628], ["H", 0.0, 0.8333, 0.2628], ["H", 1.0, 0.3333, 0.2628], ["Al", 0.1845, 0.6902, 0.6648], ["O", 0.4544, 0.1444, 0.8854], ["O", 0.767, 0.9875, 0.9014], ["O", 0.6359, 0.1791, 0.7879], ["Al", 0.5172, 0.8472, 0.6671], ["O", 0.0054, 0.4008, 0.7016], ["O", 0.97, 0.7985, 0.6973], ["O", 0.6746, 0.8901, 0.9587], ["O", 0.4952, 0.7929, 0.9081], ["O", 0.8603, 0.1726, 0.9594], ["Hf", 0.9457, 0.3524, 0.9278], ["Al", 0.1208, 0.9449, 0.6765], ["O", 0.6697, 0.4682, 0.8964], ["O", 0.7409, 0.8642, 0.8543], ["Al", 0.3079, 0.9802, 0.9475], ["O", 0.3446, 0.4218, 0.7876], ["Al", 0.1364, 0.5435, 0.723], ["O", 0.1464, 0.3109, 0.6544], ["Al", 0.0172, 0.3555, 0.6658], ["O", 0.0661, 0.521, 0.6492], ["O", 0.5579, 0.0138, 0.6517], ["O", 0.3704, 0.174, 0.8038], ["O", 0.2065, 0.3845, 0.8627], ["Al", 0.6112, 0.712, 0.8327], ["O", 0.2644, 0.6344, 0.8573], ["Al", 0.3055, 0.0139, 0.8199], ["O", 0.6351, 0.3058, 0.6552], ["O", 0.6401, 0.9321, 0.7598], ["O", 0.5028, 0.7606, 0.8122], ["O", 0.3285, 0.4842, 0.9117], ["Al", 0.1679, 0.7317, 0.7731], ["O", 0.0068, 0.7423, 0.762], ["Al", 0.7587, 0.546, 0.8244], ["O", 0.7569, 0.0704, 0.8205], ["Hf", 0.6515, 0.2811, 0.8842], ["Al", 0.9051, 0.7857, 0.7334], ["O", 0.191, 0.8871, 0.795], ["O", 0.0521, 0.5594, 0.7534], ["O", 0.7888, 0.3505, 0.7444], ["Al", 0.84, 0.0317, 0.9372], ["O", 0.1951, 0.9955, 0.8519], ["O", 0.1463, 0.8166, 0.6516], ["O", 0.728, 0.1641, 0.7022], ["Al", 0.6041, 0.533, 0.7363], ["O", 0.5034, 0.8524, 0.7051], ["O", 0.2652, 0.9653, 0.7022], ["Al", 0.7982, 0.0556, 0.8612], ["O", 0.9976, 0.0112, 0.9541], ["O", 0.2572, 0.5041, 0.7362], ["O", 0.8395, 0.7069, 0.963], ["Al", 0.5582, 0.4048, 0.6732], ["O", 0.0258, 0.2124, 0.9186], ["Al", 0.0482, 0.8978, 0.7812], ["O", 0.4112, 0.931, 0.8247], ["O", 0.2116, 0.6974, 0.7016], ["Al", 0.3709, 0.285, 0.7775], ["O", 0.9661, 0.8562, 0.8936], ["Al", 0.3608, 0.8888, 0.7198], ["Hf", 0.7898, 0.7573, 0.6756], ["Al", 0.3537, 0.5079, 0.9473], ["O", 0.7507, 0.2781, 0.9192], ["O", 0.3522, 0.7275, 0.6502], ["O", 0.6708, 0.3886, 0.9627], ["O", 0.2204, 0.9314, 0.9143], ["Al", 0.6067, 0.2434, 0.7543], ["O", 0.512, 0.5206, 0.9601], ["Al", 0.1128, 0.2327, 0.8838], ["O", 0.9043, 0.6213, 0.9179], ["O", 0.6274, 0.5476, 0.6971], ["O", 0.5375, 0.6469, 0.747], ["O", 0.6471, 0.8106, 0.6536], ["Al", 0.8691, 0.2631, 0.7248], ["O", 0.1573, 0.8385, 0.9639], ["Al", 0.101, 0.4653, 0.8563], ["O", 0.9694, 0.1937, 0.7371], ["Hf", 0.591, 0.9794, 0.7961], ["O", 0.4309, 0.408, 0.6495], ["O", 0.3741, 0.6695, 0.9617], ["O", 0.7818, 0.6066, 0.7434], ["Hf", 0.6875, 0.538, 0.9384], ["O", 0.2359, 0.6507, 0.798], ["O", 0.4523, 0.9596, 0.9585], ["Al", 0.5004, 0.8329, 0.9439], ["O", 0.6509, 0.6064, 0.8131], ["Al", 0.2637, 0.2479, 0.6708], ["O", 0.9583, 0.9235, 0.6527], ["O", 0.7607, 0.8214, 0.7157], ["Al", 0.8164, 0.6516, 0.8879], ["O", 0.5349, 0.3637, 0.7551], ["O", 0.021, 0.44, 0.89], ["O", 0.8634, 0.6805, 0.851], ["Al", 0.641, 0.7968, 0.8918], ["O", 0.7561, 0.6029, 0.6483], ["O", 0.4687, 0.101, 0.735], ["Al", 0.8804, 0.5331, 0.7603], ["O", 0.8517, 0.2341, 0.6495], ["O", 0.4116, 0.2767, 0.6943], ["Al", 0.3425, 0.7459, 0.8273], ["Al", 0.6854, 0.1802, 0.6679], ["O", 0.2122, 0.1672, 0.9021], ["O", 0.9568, 0.9095, 0.8094], ["Al", 0.1604, 0.179, 0.9395], ["Al", 0.6146, 0.8215, 0.7314], ["O", 0.7052, 0.3842, 0.8439], ["Hf", 0.7938, 0.2903, 0.8211], ["O", 0.1403, 0.1139, 0.6971], ["O", 0.2539, 0.183, 0.7481], ["O", 0.7122, 0.7053, 0.9098], ["Hf", 0.0077, 0.8121, 0.9329], ["O", 0.3265, 0.8071, 0.7534], ["O", 0.9819, 0.1035, 0.8608], ["O", 0.2191, 0.3383, 0.9617], ["O", 0.991, 0.3951, 0.8272], ["O", 0.5208, 0.6457, 0.8656], ["Al", 0.2754, 0.06, 0.8867], ["Al", 0.3488, 0.5514, 0.8776], ["Hf", 0.9718, 0.914, 0.8509], ["O", 0.8296, 0.487, 0.797], ["O", 0.7525, 0.1918, 0.8629], ["O", 0.2936, 0.1303, 0.9588], ["O", 0.2476, 0.1046, 0.6495], ["Al", 0.078, 0.1259, 0.7335], ["Al", 0.3382, 0.135, 0.7196], ["O", 0.0011, 0.9565, 0.7494], ["Hf", 0.356, 0.5845, 0.7716], ["O", 0.0204, 0.4864, 0.9602]]}, "definitions": "The barrier for holes is the channel's valence edge less the insulator's, and that for electrons is the insulator's conduction edge less the channel's. By our own rule, the glass's valence edge passes over one filled level for every 20 anions, which in oxides usually puts it 0.2 to 0.7 eV under the highest, and with nitrogen can put it further. Its conduction edge passes over up to as many empty levels that are spread over fewer than ten atoms.", "run_times": ["r²SCAN and HSE06 on the channel's crystal (4 atoms): 11 s on 16 vCPUs (Intel Xeon).", "melt, quench and vibrations of the glass with PET-MAD, 6 runs (117 atoms): 940 to 1,363 s each on 4 vCPUs (Intel Xeon).", "r²SCAN relaxation of the glass in the DFT code, 6 runs (117 atoms): 84 to 136 s each on 16 vCPUs (AMD EPYC).", "levels of the glass in the DFT code, once with HSE06 and twice with dielectric-dependent PBE0, 6 runs (117 atoms): 218 to 411 s each on 16 vCPUs (AMD EPYC).", "melt and quench of the insulator on the channel with PET-MAD, 10 runs (294 atoms): 1,161 to 2,501 s each on 16 vCPUs (AMD EPYC).", "r²SCAN relaxation of the stack in the DFT code, 10 runs (384 atoms): 288 to 586 s each on 16 vCPUs (AMD EPYC, Intel Xeon)."]}